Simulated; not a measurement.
{"formula": "SnTaF7", "space_group": "P2_1/m", "property": "large polarons", "method": {"name": "r²SCAN, by Fröhlich's model and Feynman's solution of it, from the band masses, the Born charges and the vibrations at Γ", "program": "dft", "known_error": "In our tests on six simple semiconductors and halides, the electrons' coupling lay within 20% of the value that follows from measurements in five (listed by Devreese, arXiv:cond-mat/0004497) and was half of it in CuCl (whose measured phonon we took from memory), and holes, edges of d or f bands and compounds of Pb, Bi or Po weren't tested."}, "notes": ["The values leave out spin–orbit coupling.", "The remaining notes are on the crystal's structure and ground state.", "The gap of a halide in r²SCAN is typically 25 to 35% too narrow, by our tests.", "With spin–orbit coupling a gap in r²SCAN is usually too narrow, so it needn't be nearer the real one than the gap without."], "caution": "Some of these results are doubtful; see the notes after them.", "values": {"electron_frohlich_coupling": null, "electron_polaron_binding_meV": null, "electron_polaron_mass_m_e": null, "hole_frohlich_coupling": null, "hole_polaron_binding_meV": null, "hole_polaron_mass_m_e": null, "mean_longitudinal_polar_phonon_meV": null}, "structure": {"cell": {"a": 5.009, "b": 7.32, "c": 6.743, "beta": 92.66}, "sites": [["Sn", "2e", -0.0715, 0.25, 0.323], ["Ta", "2e", 0.4555, 0.25, 0.7972], ["F", "2e", 0.1607, 0.25, 0.9637], ["F", "2e", 0.5815, 0.25, 0.5115], ["F", "2e", 0.6205, 0.25, 0.0806], ["F", "4f", 0.2096, 0.0693, 0.6578], ["F", "4f", 0.3179, 0.545, 0.1981]], "relaxed_in": "r²SCAN", "starting_structure": "a calculated one from the Open Quantum Materials Database"}, "ground_state": {"method": "r²SCAN", "program": "dft", "energy_above_hull_meV_per_atom": 0, "magnetic_order": "none"}, "notes_on_the_results": {"notes": ["A vibration at Γ is imaginary, at 32i cm⁻¹, so the crystal would distort. That vibration's kinetic energy is 53% Sn and 42% F. The model can't be solved with that vibration. ε∞, which doesn't depend on the vibrations, is 2.91.", "The remaining notes are on the crystal's structure and ground state.", "The crystal's relaxation moved far from the starting structure."]}, "run_times": {"this_property": ["r²SCAN DFPT Γ-point phonons, permittivity and Born charges with their ground state (18 atoms, 40 k-points, further k-points of its own for the field's response): 40 s on 16 vCPUs (AMD EPYC).", "r²SCAN single point with band energies, 2 runs (18 atoms, 40 k-points): 13 s (bands at 105 k-points) and 20 s (bands at 393 k-points) on 16 vCPUs (AMD EPYC).", "r²SCAN single point with band energies, 5 runs (18 atoms, 40 k-points): from 11 s (bands at 1 k-point) to 12 s (bands at 9 k-points) on 4 vCPUs (AMD EPYC), summing to 58 s.", "Together these used 23 vCPU-minutes."]}}